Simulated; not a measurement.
{"formula": "Cs3CeHo2Te6", "space_group": "C2/m", "property": "vacancy", "of": {"defect": "Cs vacancy", "site": ["Cs", "2a", 0, 0, 0], "charge": 0}, "method": {"name": "r²SCAN+rVV10 supercell, relaxed in a fixed cell", "program": "our DFT code", "known_error": "In 25 pure metals the vacancy's energy was 0.3 eV from the measured one on average and up to 1.1 eV off, and five vacancies other than O's in compounds with a gap were 0.2 to 1.1 eV too low; no alloy or metallic compound was checked, and of magnetic compounds only two oxides, whose O vacancies were 0.3 and 0.9 eV too high."}, "notes": ["It is in an antiferromagnetic supercell of 72 atoms that repeats every 13.0 Å.", "The 4f electrons of Ho are held in the core, so a vacancy's electrons or holes can't change their number here. If they do in the real crystal, the vacancy takes less energy.", "Without a U, a semilocal functional misjudges the 4f shell of Ce. So a vacancy that changes the number of 4f electrons may be 1 eV or more off, and in an oxide one that adds to them is probably too cheap.", "In the compound the chemical potential of Cs is at most its element's, and wherever it is lower, the vacancy costs less by as much.", "This functional tends to spread holes that may really be localised, with a distortion and a deep level, and no starting structure was made to localise a single one.", "Only the neutral defect was calculated, though in a crystal with a gap a charged one may cost less.", "An element's sites are numbered in the order in which the structure lists them.", "The values leave out spin–orbit coupling.", "The remaining notes are on the crystal's structure and ground state.", "Ho is calculated as trivalent, with its 4f electrons held in the core, so their moment and levels are left out. Its PAW file is pslibrary's, regenerated with an added f projector that was set by agreement with VASP.", "r²SCAN leaves the 4f electron of trivalent Ce at the Fermi level, which can make an insulator a metal. A partly filled 4f shell has several states in r²SCAN, and a calculation can end in one that is up to 0.1 eV per atom above the lowest.", "The ground state leaves out spin–orbit coupling, which may narrow its gap.", "r²SCAN+rVV10 can choose the wrong magnetic order, or give one to a crystal that really has none."], "caution": "The crystal's structure or ground state is in some doubt; see the notes after the results.", "values": {"formation_energy_with_its_atom_put_in_its_element_eV": 2.26, "the_same_with_no_atom_moved_eV": 2.39, "element_as": "bcc Cs (space group Im-3m)", "change_of_net_moment_without_the_4f_moments_of_Ho_muB": null}, "structure": {"cell": {"a": 7.871, "b": 13.634, "c": 9.232, "beta": 106.52}, "sites": [["Cs", "2a", 0, 0, 0], ["Cs", "4g", 0, 0.3371, 0], ["Ce", "2d", 0, 0.5, 0.5], ["Ho", "4h", 0, 0.1671, 0.5], ["Te", "4i", 0.2196, 0, 0.6911], ["Te", "8j", 0.2364, 0.328, 0.6929]], "relaxed_in": "r²SCAN+rVV10", "starting_structure": "a calculated one from the Alexandria database"}, "ground_state": {"method": "r²SCAN+rVV10", "program": "our DFT code", "energy_above_hull_meV_per_atom": 4, "magnetic_order_without_the_4f_moments_of_Ho": "antiferromagnetic"}, "notes_on_the_results": {"notes": ["Of the sites that DFT relaxed, the cheapest is Cs1.", "Relaxing moves the nearest atoms: 6 Te by 0.02 Å outwards on average.", "It has no net moment in this cell, where both spins share an odd number of electrons equally, though a lone vacancy would have at least one unpaired. The crystal's gap in r²SCAN+rVV10 is 1.00 eV, and the vacancy leaves 16.0 empty states in it, about 0.7 eV above the valence band, and 1.0 holes in the valence band or near it. Further empty levels lie down to about 0.2 eV under the conduction band. Electrons or holes crowd the band of so small a cell, and an estimate of that, 0.29 eV, has been taken off the energy. Even so, the vacancy's energy can lie 0.5 eV from a lone one's.", "A learned potential (PET-OMat) gave DFT its first guesses, and found no other low minimum by pushing the atoms around this vacancy. Also relaxed: Cs2, at the same energy (its largest move is Cs's 0.18 Å).", "The remaining notes are on the crystal's structure and ground state.", "Beside the open 4f shell of trivalent Ce, the gap in r²SCAN+rVV10 usually opens at the 4f levels, and one of this size was typically a third of HSE06's in our tests."]}, "run_times": {"this_property": ["The learned potential PET-OMat, relaxations of a supercell with a vacancy (71 atoms, 2 defect positions): 36 s on 16 vCPUs (Intel Xeon).", "Our DFT code, r²SCAN+rVV10 relaxation in a fixed cell, 3 runs (4 k-points, spin-polarised): from 2.1 min (72 atoms, 4 steps) to 3.2 min (71 atoms, 4 steps) on 16 vCPUs, summing to 7.8 min.", "Our DFT code, r²SCAN+rVV10 single point, 8 runs (spin-polarised): from 35 s (24 atoms, 24 k-points) to 8.1 min (71 atoms, 8 k-points) on 16 vCPUs, summing to 22 min.", "Together these used 8.1 vCPU-hours.", "Its runs, timed or not, include those on the perfect crystal, but not any shared ones behind its element's energy."]}}